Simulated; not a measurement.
{"formula": "AgMg2GaSe4", "space_group": "I-42m", "property": "Pockels effect", "method": {"name": "r²SCAN perturbation theory for χ⁽²⁾, the Raman tensors and the Born charges, and r²SCAN+rVV10 finite displacements for the vibrations at Γ, in a clamped cell at 0 K and at low optical frequency", "program": "The DFT code, with our own scripts for combining those by Veithen, Gonze and Ghosez's formula", "known_error": "The error of these figures isn't known, since our tests against measurement counted no such run."}, "notes": ["The remaining notes are on the crystal's structure and ground state.", "r²SCAN+rVV10 puts Cu's and Ag's filled d levels too high, so such a compound's gap is typically 0.6 to 1.1 eV too narrow, and can close."], "caution": "Some of these results are doubtful; see the notes after them.", "values": {"largest_r_pm_per_V": null, "largest_n3r_pm_per_V": null, "largest_n3r_over_the_permittivity_along_the_field_pm_per_V": null}, "structure": {"cell": {"a": 5.985, "c": 11.283}, "sites": [["Ag", "2a", 0, 0, 0], ["Mg", "4d", 0, 0.5, 0.25], ["Ga", "2b", 0, 0, 0.5], ["Se", "8i", 0.2322, 0.2322, 0.3769]], "relaxed_in": "r²SCAN+rVV10", "starting_structure": "a calculated one, made by putting other elements into a structure from the Materials Project or the Crystallography Open Database and relaxing it with the learned potential PET-OMat"}, "ground_state": {"method": "r²SCAN+rVV10", "program": "dft", "energy_above_hull_meV_per_atom": 17, "magnetic_order": "none"}, "notes_on_the_results": {"notes": ["This run failed a check, so its figures are only in these notes, as calculated, and aren't given as values. The program's own bound on the numerical error of its third-order response, in r²SCAN, stayed over a quarter of the largest entry on the meshes that were tried.", "The electrons' response keeps r²SCAN's own gap, which is about 2.0 eV on its k-mesh, though a mesh can miss the band edges. The cell is clamped, as above its acoustic resonances, so the part that a piezoelectric strain adds is left out.", "r in pm/V, with its electrons' and its ions' parts in brackets, and x, y and z along a, b and c: r₆₃ = +1.75 (+1.33, +0.42), r₄₁ = +1.49 (+1.40, +0.08), and symmetry gives the rest.", "The largest coefficient for any polarisation of the light and direction of the field is 1.84 pm/V, for light polarised at θ = 61° from z and φ = 45° from x, and a field at θ = 43° from z and φ = 45° from x. The clamped permittivity along that field is 7.94.", "Of that coefficient, taken as positive, the electrons give +1.56 pm/V and the ions +0.29. The ions' largest parts come from the vibrations at 149 cm⁻¹ (+0.59 pm/V, with its kinetic energy 68% on Se, 18% on Ag and 14% on Ga), 246 cm⁻¹ (−0.21 pm/V, with 54% on Ga and 46% on Se) and 142 cm⁻¹ (+0.15 pm/V, with 60% on Se and 35% on Ag).", "The electrons' refractive index n at low frequency is 2.375 for light polarised across c and 2.313 along it. A field E changes the refractive index n by −n³rE/2.", "The product n³r reaches 24.2 pm/V, for about the same light and field as r.", "The ratio of n³r to the clamped permittivity along the field reaches 3.05 pm/V, for about the same light and field as r.", "The k-points, the basis and the real-space grids leave an error of up to about 36% of the largest entry of χ⁽²⁾ or of the Raman tensors. That is the program's own bound, whose part from the k-points was 2 to 25 times the true error in our tests."]}, "run_times": {"this_property": ["r²SCAN DFPT Raman tensors and χ⁽²⁾ with their ground state, 2 runs (8 atoms, 6×6×6 k-mesh for the field's response in a reduced basis): 6.5 min (5×5×5 k-mesh) and 10 min (4×4×4 k-mesh) on 16 vCPUs.", "r²SCAN+rVV10 finite-difference Γ-point phonons with their ground state (8 atoms, 75 k-points): 1.8 min on 16 vCPUs (AMD EPYC).", "r²SCAN DFPT permittivity and Born charges with their ground state (8 atoms, 75 k-points, 144-point k-mesh for the field's response in a reduced basis): 5.5 min on 4 vCPUs (AMD EPYC).", "Together these used 5.4 vCPU-hours."]}}